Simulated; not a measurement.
{"formula": "Ce5Mg8Ge8", "space_group": "C2/m", "property": "relaxed structure and formation energy", "method": {"name": "r²SCAN", "program": "dft", "known_error": "On alloys and other crystals with few anions or none in our tests, it missed measured formation enthalpies by 0.05 eV per atom and volumes by 1.5% on average. Its competing phases and elements may have used any of our builds. Put on one zero, their energies agreed within 0.13 meV per atom in nine of ten, but about one magnetic run in fifty ended in another state."}, "notes": ["The hull is built from a list of measured and predicted phases of these elements, in the same method. Most of those were relaxed by a learned potential and then loosely by DFT, which in a few left the potential's cell as it was.", "The states at the Fermi level are averaged over about 0.1 eV.", "A label such as Ce1 counts that element's sites, in the structure's order.", "The formation energy is relative to fcc Ce, hcp Mg and diamond Ge.", "Our list of phases has no other structure of this formula, so none was compared.", "r²SCAN leaves the 4f electron of trivalent Ce at the Fermi level, which can make an insulator a metal. A partly filled 4f shell has several states in r²SCAN, and a calculation can end in one that is up to 0.1 eV per atom above the lowest.", "r²SCAN can give a metal moments that are too large, or that the real one lacks, and can choose the wrong order.", "The moment on Ce is the spin alone, without the orbital moment, which opposes the spin and is usually larger."], "caution": "Some of these results are doubtful; see the notes after them.", "values": {"formation_energy_eV_per_atom": -0.648, "energy_above_hull_meV_per_atom": 2, "cohesive_energy_eV_per_atom": 3.72, "band_gap_eV": 0.0, "states_at_fermi_level_per_eV_per_atom": 0.25, "unenhanced_sommerfeld_coefficient_mJ_per_K2_per_mol_of_atoms": 0.6, "density_g_per_cm3": 4.93, "volume_Å3_per_atom": 23.7, "magnetic_order": "ferromagnetic", "kind_of_order_is_decided_in_this_method": false, "net_moment_μB_per_formula_unit": 5.63, "dimensions_of_bonding": 3, "is_polar": false, "nearest_neighbours_Å": {"Ge–Ge": 2.59, "Mg–Ge": 2.62, "Ce–Ge": 3.07}, "neighbours": {"Ce1": "6 Ge (2 at 3.09 and 4 at 3.16 Å) and 2 Mg at 3.50 Å", "Ce2": "6 Ge at 3.07 to 3.29 Å and 7 Mg at 3.56 to 3.74 Å", "Ce3": "6 Ge (2 at 3.14, 2 at 3.22 and 2 at 3.28 Å), 6 Mg at 3.32 to 3.46 Å and 1 Ce at 3.65 Å [1 more Ge at 3.79 Å]", "Mg1": "4 Ge (2 at 2.62, 1 at 2.85 and 1 at 2.87 Å), 2 Mg at 3.28 Å and 3 Ce (2 at 3.34 and 1 at 3.50 Å)", "Mg2": "4 Ge (2 at 2.73, 1 at 2.74 and 1 at 2.77 Å), 1 Mg at 2.99 Å and 5 Ce (2 at 3.32, 1 at 3.41 and 2 at 3.71 Å) [2 more Mg at 3.37 Å]", "Mg3": "4 Ge (1 at 2.63, 1 at 2.72 and 2 at 2.88 Å), 4 Mg (1 at 2.99, 1 at 3.02 and 2 at 3.28 Å) and 1 Ce at 3.46 Å", "Mg4": "4 Ge (2 at 2.72, 1 at 2.82 and 1 at 2.91 Å), 3 Mg (1 at 3.02 and 2 at 3.23 Å) and 1 Ce at 3.56 Å", "Ge1": "1 Ge at 2.59 Å, 2 Mg at 2.74 and 2.87 Å and 6 Ce (2 at 3.14, 2 at 3.22 and 2 at 3.29 Å)", "Ge2": "4 Mg (1 at 2.63, 2 at 2.72 and 1 at 2.91 Å) and 3 Ce (2 at 3.07 and 1 at 3.09 Å)", "Ge3": "6 Mg at 2.73 to 2.88 Å and 3 Ce (1 at 3.27 and 2 at 3.28 Å)", "Ge4": "4 Mg (2 at 2.62, 1 at 2.72 and 1 at 2.82 Å) and 3 Ce (1 at 3.10 and 2 at 3.16 Å) [1 more Ce at 3.79 Å]"}, "lowest_mixture_of_other_formulas": [{"formula": "Ce4Mg5Ge6", "space_group": "Cmc2_1", "share_of_atoms": 0.625, "formation_energy_eV_per_atom": -0.695, "structure_is_by_analogy": true}, {"formula": "Ce4Mg7Ge6", "space_group": "C2/m", "share_of_atoms": 0.304, "formation_energy_eV_per_atom": -0.627, "structure_is_from": "the Materials Project"}, {"formula": "Mg2Ge", "space_group": "Fm-3m", "share_of_atoms": 0.071, "formation_energy_eV_per_atom": -0.351, "structure_is_from": "the Materials Project"}], "energy_above_that_mixture_meV_per_atom": 2}, "structure": {"cell": {"a": 16.585, "b": 4.519, "c": 13.287, "beta": 92.21}, "sites": [["Ce", "2a", 0, 0, 0], ["Ce", "4i", 0.3956, 0, 0.25], ["Ce", "4i", 0.4051, 0, 0.5651], ["Mg", "4i", 0.0744, 0, 0.2504], ["Mg", "4i", 0.1998, 0, 0.568], ["Mg", "4i", 0.2839, 0, 0.7711], ["Mg", "4i", 0.3193, 0, 0.9958], ["Ge", "4i", 0.0361, 0, 0.5881], ["Ge", "4i", 0.1617, 0, 0.8915], ["Ge", "4i", 0.2242, 0, 0.3633], ["Ge", "4i", 0.438, 0, 0.8492]], "relaxed_in": "r²SCAN", "before_relaxation": {"source": "a calculated one from the Materials Project", "space_group": "C2/m", "cell": {"a": 16.378, "b": 4.589, "c": 13.2, "beta": 92.74}, "sites": [["Ce", "2a", 0, 0, 0], ["Ce", "4i", 0.3957, 0, 0.2536], ["Ce", "4i", 0.4046, 0, 0.5634], ["Mg", "4i", 0.072, 0, 0.2513], ["Mg", "4i", 0.2001, 0, 0.5682], ["Mg", "4i", 0.2847, 0, 0.7698], ["Mg", "4i", 0.3209, 0, 0.9972], ["Ge", "4i", 0.0359, 0, 0.5893], ["Ge", "4i", 0.1583, 0, 0.8883], ["Ge", "4i", 0.2233, 0, 0.3629], ["Ge", "4i", 0.4424, 0, 0.8526]]}}, "notes_on_the_results": {"notes": ["DFT reaches this structure both by itself and after a learned potential has taken the relaxation's first steps. No distortion of lower symmetry was looked for, except any that an order of spins or orbitals brings, so the crystal may be unstable against one.", "The relaxed crystal is itself among the listed phases, one from the Materials Project, and the Materials Project or the COD lists a sample in its space group.", "The magnetic order is undecided, since the lowest states are too close to rank with confidence."]}, "run_times": {"relaxation_and_ground_state": ["The learned potential PET-MAD, first guess at the structure, which DFT may not use (21 atoms): 17 s on 4 vCPUs (AMD EPYC).", "r²SCAN single point (21 atoms, 24 k-points, spin-polarised): 51 s on 4 vCPUs (AMD EPYC).", "r²SCAN single point, 35 runs: from 13 s (21 atoms, 108 k-points, light settings) to 8.9 min (42 atoms, 96 k-points, spin-polarised) on 16 vCPUs (AMD EPYC), summing to 62 min.", "r²SCAN relaxation, 3 runs (spin-polarised): from 79 s (21 atoms, 96 k-points, 6 steps) to 9.6 min (42 atoms, 96 k-points, 5 steps) on 16 vCPUs (AMD EPYC), summing to 17 min.", "r²SCAN single point, 51 runs (spin-polarised): from 1.9 min (21 atoms, 108 k-points, light settings) to 74 min (42 atoms, 54 k-points, light settings) on 16 vCPUs (AMD EPYC), summing to 11 h.", "r²SCAN single point, 9 runs (spin-polarised): from 17 min to 2.0 h (both of those: 42 atoms, 54 k-points, light settings) on 32 vCPUs, summing to 8.7 h.", "r²SCAN relaxation, with its SCF unconverged, 7 runs (spin-polarised): from 3.2 min (21 atoms, 40 k-points) to 38 min (42 atoms, 48 k-points, 7 steps) on 16 vCPUs (AMD EPYC), summing to 2.0 h.", "r²SCAN relaxation, 4 runs (21 atoms, spin-polarised): from 9.3 min (96 k-points, 5 steps) to 31 min (192 k-points, 4 steps) on 16 vCPUs (AMD EPYC), summing to 69 min.", "r²SCAN relaxation, 6 runs (spin-polarised): from 57 min (21 atoms, 96 k-points, 6 steps) to 3.5 h (42 atoms, 48 k-points, 14 steps) on 32 vCPUs, summing to 13 h.", "r²SCAN single point, with its SCF unconverged, 6 runs (spin-polarised): from 11 min (21 atoms, 192 k-points) to 26 min (42 atoms, 54 k-points, light settings) on 16 vCPUs (AMD EPYC), summing to 1.8 h.", "r²SCAN single point with band energies, with its SCF unconverged, 3 runs (21 atoms, 192 k-points, bands at 139 k-points, spin-polarised): 8.2 to 18 min each on 16 vCPUs (AMD EPYC), summing to 35 min.", "r²SCAN single point with band energies, 2 runs (21 atoms, 192 k-points, bands at 139 k-points, spin-polarised): 13 to 19 min each on 32 vCPUs (AMD EPYC).", "r²SCAN single point with band energies (21 atoms, 192 k-points, bands at 139 k-points, spin-polarised): 8.2 min on 16 vCPUs (AMD EPYC).", "Together these used 999 vCPU-hours."]}}